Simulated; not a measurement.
{"formula": "V2W3Al", "space_group": "C2/m", "property": "Bader charges", "method": {"name": "r²SCAN, with Bader's analysis of the density", "program": "our DFT code", "known_error": "In our tests on over 100 crystals, our DFT code's and VASP's mean charges of an element differed by 0.01 e in the median, and by about 0.3 e at most, in perchlorates, where our DFT code's match a calculation with all the electrons."}, "notes": ["Sites are numbered by element in the order of the structure's list, and are given only where an element's atoms differ by 0.05 e or more.", "A Bader charge is not an oxidation state: in a salt it's usually smaller, and in an alloy it also counts how the atoms share the space.", "Our own script averages the atoms' charges, and gives any maximum of the density on a bond between two like atoms of a non-metal or metalloid to those atoms.", "Electrons between the atoms, as in an electride, count as an atom's unless the density has a maximum there.", "The values leave out spin–orbit coupling."], "values": {"mean_charges_e": {"V": 0.55, "W": -0.64, "Al": 0.83}, "charges_of_unlike_sites_e": {"W1": -0.51, "W2": -0.64, "W3": -0.77}, "mean_basin_volumes_Å3": {"V": 11.7, "W": 18.5, "Al": 10.4}}, "structure": {"cell": {"a": 13.088, "b": 4.395, "c": 7.597, "beta": 125.14}, "sites": [["V", "4i", 0.0357, 0, 0.2029], ["V", "4i", 0.207, 0, 0.0331], ["W", "4i", 0.1232, 0, 0.6266], ["W", "4i", 0.2871, 0, 0.4457], ["W", "4i", 0.4587, 0, 0.2864], ["Al", "4i", 0.3728, 0, 0.8685]], "relaxed_in": "r²SCAN", "starting_structure": "a calculated one from the Alexandria database"}, "ground_state": {"method": "r²SCAN", "program": "our DFT code", "energy_above_hull_meV_per_atom": 100, "magnetic_order": "none"}, "run_times": {"this_property": ["Our DFT code, r²SCAN single point with Bader charges (12 atoms, 540 k-points): 41 s on 16 vCPUs (Intel Xeon)."]}}